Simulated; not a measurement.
{"formula": "AgMgBr3", "space_group": "P-31m", "property": "effective masses", "method": {"name": "r²SCAN+rVV10 without spin–orbit coupling or phonons, as the bare bands' conductivity masses, averaged over each edge's carriers at 300 K", "program": "The DFT code and BoltzTraP2 26.3.1", "known_error": "In our tests against HSE06 with spin–orbit coupling, r²SCAN's mean masses were 8% off for the electrons of 12 semiconductors and 13% off for the holes of nine, which were mostly too light."}, "notes": ["A carrier's mass is the harmonic mean over directions.", "The distance to the next band is the least at one k-point, among the states within 0.1 eV of the edge.", "Spin–orbit coupling splits a degenerate valence top, and can make the holes' density-of-states mass lighter.", "The remaining notes are on the crystal's structure and ground state.", "r²SCAN+rVV10 puts Cu's and Ag's filled d levels too high, so such a compound's gap is typically 1 to 2 eV too narrow, and can close."], "caution": "The crystal's structure or ground state is in some doubt; see the notes after the results.", "structure": {"cell": {"a": 6.96, "c": 6.282}, "sites": [["Ag", "2e", 0, 0, 0.2399], ["Mg", "2c", "1/3", "2/3", 0], ["Br", "6k", 0.3727, 0, 0.2449]], "relaxed_in": "r²SCAN+rVV10", "starting_structure": "a calculated one from the Alexandria database"}, "values": {"electron_mass_mₑ": 0.34, "electron_masses_by_direction_mₑ": {"in the ab plane": 0.31, "along c": 0.44}, "electron_density_of_states_mass_mₑ": 0.34, "effective_density_of_conduction_states_at_300_K_per_cm3": 4.9e+18, "conduction_bottom_at": "Γ", "distance_to_the_next_conduction_band_eV": 1.33, "hole_mass_mₑ": 1.7, "hole_masses_by_direction_mₑ": {"in the ab plane": 1.2, "along c": 12}, "hole_density_of_states_mass_mₑ": 4.3, "effective_density_of_valence_states_at_300_K_per_cm3": 2.3e+20, "valence_top_at": "A", "distance_to_the_next_valence_band_eV": 0.0}, "ground_state": {"method": "r²SCAN+rVV10", "program": "dft", "energy_above_hull_meV_per_atom": 41, "magnetic_order": "none"}, "notes_on_the_results": {"notes": ["Two bands meet at the valence top, to within 5 meV.", "The remaining notes are on the crystal's structure and ground state.", "The crystal's strongest bonds, judged by their lengths, formed layers before its relaxation, and now form a three-dimensional network."]}, "run_times": {"this_property": ["r²SCAN+rVV10 single point with band energies (10 atoms, 4×4×4 k-mesh, bands at 37 k-points): 17 s on 4 vCPUs (Intel Xeon).", "r²SCAN+rVV10 single point with band energies, 4 runs (10 atoms, 4×4×4 k-mesh): from 6 s (bands at 124 k-points) to 23 s (bands at 320 k-points) on 16 vCPUs, summing to 48 s.", "BoltzTraP2, band interpolation and Boltzmann transport (10 atoms, 6 bands, 321 irreducible k-points): 4 s on 4 vCPUs (AMD EPYC).", "Together these used 14 vCPU-minutes."]}}